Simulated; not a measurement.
{"formula": "Ni2Cu3Zn2", "space_group": "P-1", "property": "electric field gradients and quadrupole couplings", "method": {"name": "r²SCAN", "program": "our DFT code", "known_error": "In our tests on 74 crystals, 83 quadrupole couplings of various elements lay typically 10% from the measured ones, and within 25% four times in five, though small ones can be far off."}, "notes": ["The gradients are for atoms at rest. Vzz is the tensor's principal value of largest size. A coupling is the size of eQVzz/h, for the isotope's tabulated quadrupole moment Q (Stone, IAEA, INDC(NDS)-0833, 2021). A site's number counts its element's sites in the structure's order.", "The gradient at Ni is less sure than the known error says. In our repeats of gradients over 0.3 × 10²¹ V/m² that passed our other checks, our DFT code's and VASP's sizes differed by over a quarter at 17 of 48 sites of Ni and 12 of 44 of Ir, against 4% of all others."], "caution": "Some of these results are doubtful; see the notes after them.", "values": {"sites": {"Ni": {"Vzz_1e21_V_per_m2": -0.83, "asymmetry": 0.76, "isotope": "61Ni", "quadrupole_coupling_size_MHz": 3.26, "highest_NQR_line_MHz": 1.78}, "Cu1": {"Vzz_1e21_V_per_m2": -2.89, "asymmetry": 0.76, "Vzz_axis": "at 27° to its shortest bond (to Ni)", "isotope": "63Cu", "quadrupole_coupling_size_MHz": 15.4, "highest_NQR_line_MHz": 8.4}, "Cu2": {"Vzz_1e21_V_per_m2": 1.13, "asymmetry": 0.94, "Vzz_axis": "at 44° to its shortest bond (to Zn)", "isotope": "63Cu", "quadrupole_coupling_size_MHz": 6.0, "highest_NQR_line_MHz": 3.42}, "Zn": {"Vzz_1e21_V_per_m2": -0.89, "asymmetry": 0.7, "isotope": "67Zn", "quadrupole_coupling_size_MHz": 2.63, "highest_NQR_line_MHz": 0.732}}}, "structure": {"cell": {"a": 4.381, "b": 4.39, "c": 4.419, "alpha": 99.17, "beta": 99.9, "gamma": 99.61}, "sites": [["Ni", "2i", 0.4262, 0.7169, 0.8591], ["Cu", "1a", 0, 0, 0], ["Cu", "2i", 0.286, 0.1422, 0.5778], ["Zn", "2i", 0.1546, 0.571, 0.2875]], "relaxed_in": "r²SCAN", "starting_structure": "a calculated one from the Alexandria database"}, "ground_state": {"method": "r²SCAN", "program": "our DFT code", "energy_above_hull_meV_per_atom": 63, "magnetic_order": "none"}, "notes_on_the_results": {"notes": ["By Löwdin's projections, Cu1's d orbitals hold 9.80 electrons, and dxy + dx²−y² − (dxz + dyz)/2 − dz² is 0.00, with z along the axis of Vzz; Cu2's d orbitals hold 9.80 electrons, and dxy + dx²−y² − (dxz + dyz)/2 − dz² is 0.00, with z along the axis of Vzz. These counts move charge from anions to cations, so they compare only between sites with like neighbours, and to about 0.03 electron. A positive imbalance makes Vzz more positive, but uneven p orbitals, which aren't counted, often outweigh it.", "At Ni and Zn, a coarser mesh of k-points may change the gradient by up to a quarter, or by 0.04 × 10²¹ V/m² where it is small.", "Where the asymmetry is near 1, Vzz's sign and axis say little."]}, "run_times": {"this_property": ["Our DFT code, r²SCAN single point with electric field gradients, 2 runs (7 atoms): 58 s (2,550 k-points) and 95 s (5,434 k-points) on 16 vCPUs (AMD EPYC).", "Our DFT code, r²SCAN single point (7 atoms, 1,232 k-points): 39 s on 16 vCPUs (AMD EPYC).", "Together these used 51 vCPU-minutes."]}}